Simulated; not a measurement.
{"formula": "RbAg3ZrS4", "space_group": "P-43m", "property": "effective masses", "method": {"name": "r²SCAN+rVV10 without spin–orbit coupling or phonons, as the bare bands' conductivity masses, averaged over each edge's carriers at 300 K", "program": "The DFT code and BoltzTraP2 26.3.1", "known_error": "In our tests against HSE06 with spin–orbit coupling, r²SCAN's mean masses were 8% off for the electrons of 12 semiconductors and 13% off for the holes of nine, which were mostly too light."}, "notes": ["The distance to the next band is the least at one k-point, among the states within 0.1 eV of the edge.", "Spin–orbit coupling splits a degenerate valence top, and in our tests on nine cubic crystals made the holes' density-of-states mass 1.8 times lighter.", "The remaining notes are on the crystal's structure and ground state.", "r²SCAN+rVV10 puts Cu's and Ag's filled d levels too high, so such a compound's gap is typically 0.6 to 1.1 eV too narrow, and can close."], "structure": {"cell": {"a": 6.303}, "sites": [["Rb", "1a", 0, 0, 0], ["Ag", "3c", 0, 0.5, 0.5], ["Zr", "1b", 0.5, 0.5, 0.5], ["S", "4e", 0.2801, 0.2801, 0.2801]], "relaxed_in": "r²SCAN+rVV10", "starting_structure": "a calculated one from the Open Quantum Materials Database"}, "values": {"electron_mass_mₑ": 0.35, "electron_density_of_states_mass_mₑ": 0.35, "effective_density_of_conduction_states_at_300_K_per_cm3": 5.1e+18, "conduction_bottom_at": "Γ", "distance_to_the_next_conduction_band_eV": 1.28, "hole_mass_mₑ": 0.94, "hole_density_of_states_mass_mₑ": 2.3, "effective_density_of_valence_states_at_300_K_per_cm3": 8.8e+19, "valence_top_at": "R", "distance_to_the_next_valence_band_eV": 0.0}, "ground_state": {"method": "r²SCAN+rVV10", "program": "dft", "energy_above_hull_meV_per_atom": 93, "magnetic_order": "none"}, "notes_on_the_results": {"notes": ["Three bands meet at the valence top, to within 5 meV."]}, "run_times": {"this_property": ["r²SCAN+rVV10 single point with band energies, 2 runs (9 atoms, 54 k-points): 11 s (bands at 19 k-points) and 27 s (bands at 65 k-points) on 4 vCPUs (Intel Xeon).", "r²SCAN+rVV10 single point with band energies, 4 runs (9 atoms, 54 k-points): from 9 s (bands at 84 k-points) to 30 s (bands at 320 k-points) on 16 vCPUs (Intel Xeon), summing to 67 s.", "BoltzTraP2, band interpolation and Boltzmann transport (9 atoms, 4 bands, 246 irreducible k-points): 6 s on 4 vCPUs (AMD EPYC).", "Together these used 21 vCPU-minutes."]}}